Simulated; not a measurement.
{"formula": "GeS2", "space_group": "Fdd2", "property": "vacancy", "of": {"defect": "Ge vacancy", "site": ["Ge", "16b", 0.1242, 0.1124, 0.2664], "charge": 0}, "method": {"name": "r²SCAN+rVV10 supercell, relaxed in a fixed cell", "program": "dft", "known_error": "In 25 pure metals the vacancy's energy was 0.3 eV from the measured one on average and up to 1.1 eV off, and five vacancies other than O's in compounds with a gap were 0.2 to 1.1 eV too low; no alloy or metallic compound was checked, and of magnetic compounds only two oxides, whose O vacancies were 0.3 and 0.9 eV too high."}, "notes": ["It is in a supercell of 72 atoms that repeats every 11.8 Å.", "In the compound the chemical potential of Ge is at most its element's, and wherever it is lower, the vacancy costs less by as much.", "Only the neutral defect was calculated, though in a crystal with a gap a charged one may cost less.", "An element's sites are numbered in the order in which the structure lists them.", "The remaining notes are on the crystal's structure and ground state.", "The gap in r²SCAN+rVV10 is typically 20 to 30% too narrow, by our tests."], "values": {"formation_energy_with_its_atom_put_in_its_element_eV": 2.19, "element_as": "Ge (space group Fd-3m)", "change_of_net_moment_muB": 0.0}, "structure": {"cell": {"a": 11.761, "b": 22.524, "c": 6.886}, "sites": [["Ge", "8a", 0, 0, 0], ["Ge", "16b", 0.1242, 0.1124, 0.2664], ["S", "16b", 0.0498, 0.4258, 0.3033], ["S", "16b", 0.0596, 0.3716, 0.8174], ["S", "16b", 0.0908, 0.2712, 0.4115]], "relaxed_in": "r²SCAN+rVV10", "starting_structure": "a calculated one from the Materials Project"}, "ground_state": {"method": "r²SCAN+rVV10", "program": "dft", "energy_above_hull_meV_per_atom": 6, "magnetic_order": "none"}, "notes_on_the_results": {"notes": ["Of the sites that DFT relaxed, the cheapest is Ge2. With no atom moved, it would take 7.12 eV in a run without spin, and perhaps far less with spin.", "Relaxing moves the nearest atoms: 4 S by between 0.78 Å inwards and 0.02 Å outwards. That counts only the distance from the site, and the whole move is up to 1.21 Å. The distances that shorten by 0.4 Å or more, to under 3.6 Å, are 2 S–S from 3.72 to 2.07 Å, 1 Ge–S from 3.89 to 3.07 Å, 1 Ge–S from 3.69 to 3.08 Å, 1 Ge–S from 3.69 to 3.19 Å, 1 Ge–S from 4.37 to 3.41 Å and 1 S–S from 4.10 to 3.51 Å. One further S atom moves by 0.9 Å.", "The crystal's gap in r²SCAN+rVV10 is 2.72 eV, and the vacancy leaves 2.0 electrons in it, about 0.4 eV above the valence band. Further filled levels lie up to about 0.2 eV above the valence band.", "A learned potential (PET-OMat) gave DFT its first guesses. It also pushed the atoms around this vacancy to look for other minima, and the lowest that it reached in that way led DFT to a higher form. From the undistorted crystal, DFT reached the same energy. 12 further starting structures for DFT had a new bond or two between the vacancy's anions. Those gave no clearly lower form. Also relaxed: Ge1 from a starting structure with bonded anions, 0.51 eV higher (its largest move is S's 1.46 Å, its shortest new contact is S–S at 2.07 Å and its highest filled level lies about 0.6 eV above the valence band); Ge2 from a pushed guess, 0.52 eV higher (its largest move is S's 1.55 Å, its shortest new contact is S–S at 2.05 Å and its highest filled level lies about 0.3 eV above the valence band); Ge1 from its first guess, 0.53 eV higher (its largest move is S's 0.96 Å, its shortest new contact is S–S at 2.08 Å and its highest filled level lies about 0.6 eV above the valence band); Ge2 from a starting structure with bonded anions, 0.80 eV higher; Ge1 from a starting structure with bonded anions, 1.12 eV higher; Ge1 from a starting structure with bonded anions, 1.50 eV higher; Ge2 from a starting structure with bonded anions, 1.73 eV higher; Ge1 from a starting structure with bonded anions, 1.96 eV higher; Ge1 from a starting structure with bonded anions, 2.82 eV higher.", "The remaining notes are on the crystal's structure and ground state.", "The crystal lies 6 meV per atom above another structure of this formula, a measured one (COD 1528803) in space group I-42d."]}, "run_times": {"this_property": ["The learned potential PET-OMat, relaxations of a supercell with a vacancy (71 atoms, 2 defect positions): 1.8 min on 16 vCPUs (AMD EPYC).", "r²SCAN+rVV10 relaxation in a fixed cell, 20 runs (4 k-points): from 37 s (71 atoms, 7 steps) to 2.5 min (71 atoms, spin-polarised, 7 steps) on 16 vCPUs (AMD EPYC), summing to 25 min.", "r²SCAN+rVV10 single point, 40 runs: from 22 s (71 atoms, 4 k-points) to 90 s (71 atoms, 4 k-points, spin-polarised) on 16 vCPUs, summing to 27 min.", "r²SCAN+rVV10 single point, 2 runs (18 atoms): 11 s (16 k-points) and 21 s (48 k-points) on 4 vCPUs (AMD EPYC).", "Together these used 14 vCPU-hours.", "Its runs, timed or not, include those on the perfect crystal, but not any shared ones behind its element's energy."]}}